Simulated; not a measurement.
{"title": "Selective deposition: binding and first reactions of H₂ [hydrogen] on TiN(111), with a full layer of NH in the places of the next N", "series": [{"series": "Selective deposition: H₂ [hydrogen] on each surface", "what_changes": "the surface"}, {"series": "Selective deposition: each co-reactant on TiN(111), with a full layer of NH in the places of the next N", "what_changes": "the co-reactant"}], "method": {"slab": "The slab was cut from the bulk crystal, with 7 atomic layers, of which 4 are Ti. The lowest 3 are held at the bulk's places. A held layer of O covers its back. For this record DFT relaxed all but the 48 held atoms of the slab's 120 (Ti₄₈N₄₈H₁₂O₁₂), in a periodic cell of 10.35 by 10.35 Å at 120° (0.93 nm²) that is 25 Å high.", "dft": "Plane-wave PAW DFT, with a cutoff of 540 eV (around which the plane waves fade out), a 3×3 mesh of k-points shifted from Γ by 0.5 and 0.5 of a step, Gaussian smearing of 0.2 eV and a dipole correction. Each gas is one molecule in a box, at the same cutoff. Structures were converged on r²SCAN+rVV10's own forces, to 0.03 eV/Å unless a doubt says otherwise, by our optimiser, in which a learned potential only chooses the next point. Each energy is then a single point with a search for lower electronic states, magnetic ones included. The values in optB88-vdW, rev-vdW-DF2 and RPBE are such single points on r²SCAN+rVV10's structures, and not those methods' own minima or saddles. RPBE has no dispersion term, so can put a state that dispersion binds, as it does a large adsorbed molecule, far too high.", "search_for_poses": "Poses of the whole molecule were proposed by the learned potential PET-MAD-S 1.6.0 and another learned potential, from 208 starts and by brief heating. DFT relaxed 5 of the lowest. The bound state is the lowest that stayed whole, of those and of the reactions' own starts, and a lower one may exist.", "search_for_reactions": "None of the sorts of reaction that we search suits this molecule and face, so only its binding was calculated. That doesn't show that it can't react.", "states": "All of these are r²SCAN+rVV10's, unless a key names another method. An atom's number is its place in the cell, and a bonded neighbour is any atom within about 1.3 times the sum of the covalent radii, which at a saddle can be a mere contact. An imaginary wavenumber is from DFT's curvature along a direction that the optimiser's model gave, so its size is a lower limit. Where a molecule has no bound empty level, its LUMO is a state of its box. The dipole is the whole cell's, and is positive where its positive end is on top. Positions are those of the molecule and the atoms that hold it, with the vacuum along +z."}, "known_errors": ["This method's transition states missed our check against measurements: r²SCAN+rVV10 put 18 of 19, mostly of small molecules on silicon and metals, lower against the gas than experiments do, and was off by 0.38 eV on average (76% of their mean size, or 3.7 decades in a rate at 250 °C), and rev-vdW-DF2 by 0.30 eV (59%). A second check judged r²SCAN+rVV10's mean errors by pass marks that we fixed beforehand. Its measurements are mostly of small molecules, and its desorptions mostly of weakly bound ones, near 200 K. The 55 free-energy barriers to desorption from metals were 22% off, mostly too high, which passes, but is no better than guessing one value for all (rev-vdW-DF2 was 30% off, mostly too low, and misses). Without Au and Ag r²SCAN+rVV10's error is 32%, which would miss. The 31 on bare oxides and graphite were 18% off, which passes (rev-vdW-DF2 was 29% off, and misses). The 20 prefactors of desorption were 1.5 decades off, mostly too high, which only just passes, but is no better than guessing one value for all. The 16 free-energy barriers to a first reaction on metals were 26% off, mostly too low, which misses (rev-vdW-DF2 was 26% off, mostly too low, and misses). The 14 free-energy barriers to a layer's decomposition on metals were 51% off, mostly too high, which misses, and is no better than guessing one value for all (rev-vdW-DF2 was 50% off, and misses). The worst was four times too high, in a perfect layer that left its fragments no free site, and 3 more layers gave no value. The 10 chances that a precursor reacts at a collision were 4.2 decades off, too high in 8, which misses, and is no better than guessing one value for all (rev-vdW-DF2 was 4.0 decades off, too high in 8, and misses). About half of those references are our estimates from the dose that saturates a face, whereas the calculation is for its best site. The 12 chances that H₂ or CH₄ reacts at a collision with a metal were 1.6 decades off, too high in 12, which passes (rev-vdW-DF2 was 1.0 decades off, too high in 10, and passes). The 43 full layers' densities were 27% off, which misses. On metals the outcome was right for 42 of 43 molecules that react on heating, and 18 of 27 that leave whole, which misses. Another 5 of its slowest cases hadn't ended. No rate was checked for a precursor of Mo, Ru or Hf, on a native oxide, or for any precursor on a layer.", "In r²SCAN+rVV10, 39 bound states moved by 0.02 eV on average (1% of the binding), and by 0.2 eV at most. The tops of 34 fastest reactions moved by 0.11 eV (11% of the barrier): four were lower by 0.1 to 0.5 eV, and three were higher, the worst by 0.8 and 1.2 eV. Once a slower reaction's top fell by 0.5 eV, which made it the fastest. Both searches share their potentials and their rules for sites, so they can miss the same path.", "Outside the rates, energies are electronic ones, extrapolated to no smearing, with no zero-point, thermal or entropy terms and no spin–orbit coupling. They hold for this slab and coverage, and the slab's size wasn't varied for this case.", "The face is one ideal slab, without steps, defects or impurities other than any that its description names, and it carries one such molecule in each cell.", "These are calculated steps on ideal slabs, and no forecast of whether or where a film grows, even where the methods agree. A rule that we built on such steps called 22 of 50 published cases of selective deposition rightly (44%), where always saying “no selectivity” gets 25."], "doubts": ["The full, ordered layer is an idealised ending."], "binding": {"value": {"quantity": "adsorption energy, which is negative where it binds. With its sign turned it's the barrier to desorption, if none lies in the way of adsorption", "eV": {"r²SCAN+rVV10": -0.06, "optB88-vdW": -0.07, "rev-vdW-DF2": -0.06, "RPBE": 0.03}, "agreement": "The slab's 3 methods with dispersion agree on the sign, and span 0.01 eV, about a value near zero."}, "relaxed_poses_above_the_lowest_in_r²SCAN+rVV10_eV": "0.00, 0.00, 0.00, 0.02, 0.02. These are the relaxations' own energies, before any search for a lower magnetic state.", "held_by": "no bond or hydrogen bond, going by distances", "shortest_distances_Å": {"its H to the face's H": 2.31}, "states": {"the surface alone": {"bonded_neighbours_Å": {"H104": "N103 1.01", "H108": "N107 1.01"}, "bader_charges_e": {"H104": 0.35, "H108": 0.35}, "work_function_eV": 2.49, "dipole_e_Å": 1.76}, "the free molecule": {"bonded_neighbours_Å": {"H121": "H122 0.74", "H122": "H121 0.74"}, "bader_charges_e": {"H121": 0.0, "H122": 0.0}, "homo_lumo_gap_eV": {"r²SCAN+rVV10": 10.91}}, "the bound molecule": {"bonded_neighbours_Å": {"H104": "N103 1.01", "H108": "N107 1.01", "H121": "H122 0.74", "H122": "H121 0.74"}, "bader_charges_e": {"H104": 0.36, "H108": 0.35, "H121": -0.01, "H122": 0.01, "sum over the atoms from the gas": 0.0}, "work_function_eV": 2.5, "dipole_e_Å": 1.75}}, "vibrations": {"method": "r²SCAN+rVV10, harmonic, with imaginary wavenumbers written as negative", "moving_atoms": "H2", "zero_point_energy_less_the_reactants_eV": 0.05, "wavenumbers_per_cm": [4372, 258, 257, 154, 113, 97]}, "positions_Å": "N103 0.00 14.94 15.36; H104 -0.02 14.97 16.37; N107 2.59 13.44 15.36; H108 2.63 13.44 16.37; H121 0.86 13.45 18.61; H122 0.86 13.44 17.86"}, "rates": {"about": "Rates are by transition-state theory, from each named method's energies on r²SCAN+rVV10's structures, with a value for each temperature. The spread is the range of the methods' logarithms. rev-vdW-DF2 and optB88-vdW are close kin, so their agreement shows little. Gases are ideal, with their translation, rigid rotation, symmetry number and spin. Calculated vibrations are r²SCAN+rVV10's harmonic ones, of the whole molecule and of the surface's light atoms that it engages. A small imaginary one counts as real, and any under 50 cm⁻¹ is raised to that. Every site is taken to cover 0.2 nm², to match the calculated one, to ignore its neighbours and to trap each molecule that strikes it while it's empty. Desorption follows from that by detailed balance. “At once” marks a constant over kT/h, about 10¹³ s⁻¹, where this theory fails and no spread is given. Tunnelling, other conformers and a weakly bound molecule's free gliding are left out, so the spread isn't the whole error. These are single steps on an ideal face, and not rates of growth.", "celsius": [150, 250, 350, 450], "gas_pressure_Pa": 10, "log10_collisions_with_a_site_per_second": [5.3, 5.2, 5.2, 5.1], "the_whole_molecule": {"vibrations": "calculated", "entropy_of_adsorption_J_per_mol_K_at_250_C_and_1_bar": -71, "desorption": {"log10_rate_constant_per_second": {"r²SCAN+rVV10": ["at once", "at once", 13.0, 12.9], "rev-vdW-DF2": ["at once", 13.0, 13.0, 12.9], "optB88-vdW": [12.9, 12.9, 12.8, 12.8], "spread": [null, null, 0.2, 0.1]}}, "log10_share_of_sites_taken_if_it_did_not_react": {"r²SCAN+rVV10": [-7.8, -7.8, -7.8, -7.8], "rev-vdW-DF2": [-7.8, -7.8, -7.8, -7.8], "optB88-vdW": [-7.6, -7.7, -7.7, -7.6], "spread": [0.2, 0.1, 0.1, 0.2]}}}, "run_times": ["placing of the adsorbate's starts, by geometry alone: 3 s on 4 vCPUs (AMD EPYC).", "relaxations with a learned potential, and not DFT, 2 runs (122 atoms): 2 to 11 s each on one shared H100.", "anneals by molecular dynamics, and relaxations with a learned potential, and not DFT (122 atoms): 55 s on one shared H100.", "search for poses with the learned potential PET-MAD-S 1.6.0 and D3 (122 atoms): 431 s on 16 vCPUs (Intel Xeon).", "r²SCAN+rVV10 relaxation, with the learned potential PET-MAD choosing the steps, 7 runs (120 to 122 atoms): 107 to 782 s each on 16 vCPUs (AMD EPYC, Intel Xeon).", "r²SCAN+rVV10 single point, with a search for lower electronic states, 3 runs (120 to 122 atoms): 471 to 668 s each on 16 vCPUs (AMD EPYC).", "r²SCAN+rVV10 relaxation of a molecule in the DFT code, with the learned potential PET-MAD choosing the steps (2 atoms): 13 s on 8 vCPUs (AMD EPYC).", "r²SCAN+rVV10 single point of a molecule in the DFT code, with a search for lower electronic states (2 atoms): 18 s on 8 vCPUs (AMD EPYC).", "r²SCAN+rVV10 force constants by finite differences in the DFT code (122 atoms): 667 s on 16 vCPUs (Intel Xeon).", "r²SCAN+rVV10 force constants by finite differences in the DFT code (2 atoms): 25 s on 8 vCPUs (AMD EPYC).", "rev-vdW-DF2 single point, with a search for lower electronic states, 2 runs (120 to 122 atoms): 261 to 1,089 s each on 16 vCPUs (AMD EPYC, Intel Xeon).", "optB88-vdW single point, with a search for lower electronic states, 2 runs (120 to 122 atoms): 358 to 1,090 s each on 16 vCPUs (AMD EPYC, Intel Xeon).", "RPBE single point, with a search for lower electronic states, 2 runs (120 to 122 atoms): 390 to 941 s each on 16 vCPUs (Intel Xeon).", "rev-vdW-DF2 single point of a molecule in the DFT code, with a search for lower electronic states (2 atoms): 10 s on 8 vCPUs (AMD EPYC).", "optB88-vdW single point of a molecule in the DFT code, with a search for lower electronic states (2 atoms): 10 s on 8 vCPUs (AMD EPYC).", "RPBE single point of a molecule in the DFT code, with a search for lower electronic states (2 atoms): 6 s on 8 vCPUs (AMD EPYC)."]}